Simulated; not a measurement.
{"formula": "VIrSi", "space_group": "P-6m2", "property": "electric field gradients and quadrupole couplings", "method": {"name": "r²SCAN", "program": "dft", "known_error": "These runs use the DFT code's usual PAW data, as the ground state did."}, "notes": ["The gradients are for atoms at rest. Vzz is the tensor's principal value of largest size. A coupling is the size of eQVzz/h, for the isotope's tabulated quadrupole moment Q (Stone, IAEA, INDC(NDS)-0833, 2021).", "Spin–orbit coupling is left out, which can move the gradients at and beside Ir. In our tests it moved some heavy elements' by next to nothing, and Bi's in Bi₂Se₃ by over half.", "The gradients are those of the magnetic state, whose order, uneven filling of the orbitals or slight distortion can give a site a gradient or an asymmetry that the structure's symmetry forbids. Where it makes a site's atoms differ, the largest is given. An NQR line leaves out the hyperfine field of that order, which would split it."], "caution": "Some of these results are doubtful; see the notes after them.", "structure": {"cell": {"a": 4.126, "c": 2.773}, "sites": [["V", "1a", 0, 0, 0], ["Ir", "1d", "1/3", "2/3", 0.5], ["Si", "1f", "2/3", "1/3", 0.5]], "relaxed_in": "r²SCAN", "starting_structure": "a calculated one from the Alexandria database"}, "values": {"sites": {"V": {"Vzz_1e21_V_per_m2": -3.13, "asymmetry": 0.0, "isotope": "51V", "quadrupole_coupling_size_MHz": 3.94, "highest_NQR_line_MHz": 0.844}, "Ir": {"Vzz_1e21_V_per_m2": 13.3, "asymmetry": 0.0, "Vzz_axis": "along c", "isotope": "191Ir", "quadrupole_coupling_size_MHz": 262, "highest_NQR_line_MHz": 131}, "Si": {"Vzz_1e21_V_per_m2": 6.58, "asymmetry": 0.0}}}, "ground_state": {"method": "r²SCAN", "program": "dft", "energy_above_hull_meV_per_atom": 136, "magnetic_order": "antiferromagnetic"}, "notes_on_the_results": {"notes": ["By Löwdin's projections in the DFT code, Ir's d orbitals hold 8.06 electrons, and dxy + dx²−y² − (dxz + dyz)/2 − dz² is +0.03, with z along the axis of Vzz. These counts move charge from anions to cations, so they compare only between sites with like neighbours, and to about 0.03 electron. A positive imbalance makes Vzz more positive, but uneven p orbitals, which aren't counted, often outweigh it.", "The gradient at Ir is less sure than the known error says.", "At V and Si, a coarser mesh of k-points may change the gradient by up to a quarter, or by 0.04 × 10²¹ V/m² where it is small.", "The remaining notes are on the crystal's structure and ground state.", "The crystal lies 136 meV per atom above another structure of this formula, one built by analogy with a form of MnIrSi, in space group Pnma.", "Only some starts reach its moments, and DFT often gives such a metal moments that the real one lacks, so this one's may not be real."]}, "run_times": {"this_property": ["r²SCAN single point with electric field gradients (6 atoms, 6,000 k-points, spin-polarised): 78 s on 4 vCPUs (Intel Xeon).", "r²SCAN single point with electric field gradients on a coarser k-mesh as a check (6 atoms, 3,072 k-points, spin-polarised): 86 s on 4 vCPUs (Intel Xeon).", "r²SCAN single point (6 atoms, 1,296 k-points, spin-polarised): 60 s on 4 vCPUs (AMD EPYC).", "Together these used 15 vCPU-minutes."]}}